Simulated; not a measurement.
{"formula": "CH3EuO7S", "space_group": "P4_3", "property": "relaxed structure and formation energy", "method": {"name": "r²SCAN+rVV10", "program": "dft", "known_error": "On molecular and organic crystals with hydrogen in our tests, none with a Hubbard U, it put 14 formation energies 0.1 eV per atom below their measured enthalpies, and made volumes 5% too small, on average. Its competing phases and elements may have used any of our builds. Put on one zero, their energies agreed within 0.13 meV per atom in nine of ten, but about one magnetic run in fifty ended in another state."}, "notes": ["The hull is built from a list of measured and predicted phases of these elements, in the same method. Most of those were relaxed by a learned potential and then loosely by DFT, which in a few left the potential's cell as it was.", "The formation energy leaves out zero-point energy, which matters with so much hydrogen.", "An organic compound can lie far above the hull and still keep, since its bonds change only over high barriers.", "The groups are judged by their atoms' distances, and leave out bonds to metals.", "A label such as H1 counts that element's sites, in the structure's order.", "Our list of phases has no other structure of this formula, so none was compared.", "r²SCAN puts Eu's filled 4f levels too high, which narrows the gap of a compound of divalent Eu or closes it, and its volume can be 5% too small. It also binds trivalent Eu too weakly, by about 0.6 eV for each Eu atom beyond its usual error, in our test against measurement.", "Beside the open 4f shell of trivalent Ce, Eu or Yb, the gap in r²SCAN+rVV10 usually opens at the 4f levels, and was 4 to 8 times too narrow in our tests on five oxides.", "r²SCAN+rVV10 can choose the wrong magnetic order, or give one to a crystal that really has none."], "caution": "Some of these results are doubtful; see the notes after them.", "structure": {"cell": {"a": 6.905, "c": 11.47}, "sites": [["Eu", "4a", 0.1214, 0.3785, 0], ["H", "4a", 0.0463, 0.8725, 0.9568], ["H", "4a", 0.179, 0.6074, 0.7776], ["H", "4a", 0.3881, 0.5523, 0.8202], ["C", "4a", 0.1303, 0.8758, 0.0379], ["S", "4a", 0.2249, 0.386, 0.3114], ["O", "4a", 0.0371, 0.8221, 0.332], ["O", "4a", 0.096, 0.3852, 0.2095], ["O", "4a", 0.1101, 0.4222, 0.4172], ["O", "4a", 0.1741, 0.7183, 0.0865], ["O", "4a", 0.1986, 0.6799, 0.5769], ["O", "4a", 0.2572, 0.5832, 0.8466], ["O", "4a", 0.3746, 0.5404, 0.2982]], "relaxed_in": "r²SCAN+rVV10", "before_relaxation": {"source": "a measured one from the Crystallography Open Database", "space_group": "P4_3", "cell": {"a": 6.911, "c": 11.604}, "sites": [["Eu", "4a", 0.1161, 0.3735, 0], ["H", "4a", 0.041, 0.857, 0.9755], ["H", "4a", 0.219, 0.631, 0.8025], ["H", "4a", 0.4, 0.554, 0.8475], ["C", "4a", 0.12, 0.8693, 0.0362], ["S", "4a", 0.2261, 0.3882, 0.3065], ["O", "4a", 0.0335, 0.8295, 0.3294], ["O", "4a", 0.1004, 0.378, 0.2058], ["O", "4a", 0.1084, 0.4277, 0.4087], ["O", "4a", 0.1624, 0.7148, 0.0851], ["O", "4a", 0.2029, 0.6761, 0.5749], ["O", "4a", 0.258, 0.5719, 0.8469], ["O", "4a", 0.3719, 0.5434, 0.2908]]}}, "values": {"formation_energy_eV_per_atom": -1.684, "energy_above_hull_meV_per_atom": 43, "cohesive_energy_eV_per_atom": 4.77, "band_gap_eV": 0.44, "gap_is_direct": true, "least_direct_gap_eV": 0.44, "density_g_per_cm3": 3.78, "volume_Å3_per_atom": 10.52, "magnetic_order": "ferromagnetic", "kind_of_order_is_decided_in_this_method": true, "net_moment_μB_per_formula_unit": 6.0, "covalent_groups_of_non_metals_per_formula_unit": {"CHO2": 1, "H2O": 1, "SO4": 1}, "dimensions_of_bonding": 3, "is_polar": true, "nearest_neighbours_Å": {"H–O": 0.97, "H–C": 1.1, "C–O": 1.26, "S–O": 1.46, "Eu–O": 2.31}, "neighbours": {"Eu": "9 O at 2.31 to 2.61 Å", "H1": "1 C at 1.10 Å", "H2": "1 O at 0.97 Å, facing 1 O at 2.05 Å (O–H···O 146°)", "H3": "1 O at 0.98 Å, facing 1 O at 1.78 Å (O–H···O 167°)", "C": "1 H at 1.10 Å and 2 O at 1.26 and 1.27 Å (O–C–O 121°)", "S": "4 O (1 at 1.46, 2 at 1.47 and 1 at 1.49 Å)", "O1 and O4": "1 C at 1.26 to 1.27 Å and 2 Eu at 2.57 to 2.61 Å", "O2, O3, O5 and O7": "1 S at 1.46 to 1.49 Å and 1 Eu at 2.31 to 2.41 Å", "O6": "2 H at 0.97 and 0.98 Å (107° apart) and 1 Eu at 2.44 Å"}, "lowest_mixture_of_other_formulas": [{"formula": "Eu2(SO4)3·8H2O", "space_group": "C2/c", "share_of_atoms": 0.591, "formation_energy_eV_per_atom": -1.539}, {"formula": "EuSO4", "space_group": "Pnma", "share_of_atoms": 0.202, "formation_energy_eV_per_atom": -2.419, "structure_is_from": "the Materials Project"}, {"formula": "Eu2(CO3)3", "space_group": "C2", "share_of_atoms": 0.101, "formation_energy_eV_per_atom": -2.217, "structure_is_by_analogy": true}, {"formula": "CO2", "space_group": "Pa-3", "share_of_atoms": 0.076, "formation_energy_eV_per_atom": -1.384, "structure_is_from": "the Materials Project"}, {"formula": "C", "share_of_atoms": 0.03}], "energy_above_that_mixture_meV_per_atom": 43}, "measured": ["Measured at an unlisted temperature, as its mirror image in space group P4_1: a = 6.913 Å and c = 11.596 Å (Ju et al., Inorganic Chemistry, 2012; COD 4331358). The relaxed volume is 1.3% smaller. In the measured cell, the relaxed fractional coordinates put every atom but H within 0.10 Å of its measured place, once that is mirrored, and every H within 0.38 Å. A measured place of H is often rough, above all where it was found with X-rays, which hardly see H and put it too near the atom that it is bonded to.", "The calculation began from the structure of COD 4331354 (Ju et al., Inorganic Chemistry, 2012, doi:10.1021/ic302134m).", "Measured: volume 10.66 Å³/atom (296 K, diffraction)."], "notes_on_the_results": {"notes": ["DFT reaches this structure both by itself and after a learned potential has taken the relaxation's first steps. No distortion of lower symmetry was looked for, except any that an order of spins or orbitals brings, so the crystal may be unstable against one.", "Through its 9 O, Eu shares corners with 4 Eu and 4 S. Through its 4 O, S shares corners with 4 Eu. That count leaves out C.", "The formation energy is relative to distorted bcc Eu (antiferromagnetic in r²SCAN+rVV10), H₂ molecules, graphite, orthorhombic S₈ and O₂ molecules.", "The relaxed crystal is itself among the listed phases, and the Materials Project or the COD lists a sample in its space group.", "Its Eu has a moment of about 6 μB, which marks it as trivalent, or nearly so. The real trivalent ion has no moment in its ground state, since its orbital moment, which is left out here, cancels its spin. r²SCAN+rVV10 also puts its one empty majority-spin 4f level at or just above the Fermi level, which closes any real gap or makes it far too narrow.", "The band gap is direct, at X. Both edges of the gap belong to the majority spin. The conduction bands are as low at M, to within 0.01 eV."]}, "run_times": {"relaxation_and_ground_state": ["The learned potential PET-OMat, first guess at the structure, which DFT may not use (52 atoms): 25 s on 4 vCPUs (AMD EPYC).", "r²SCAN+rVV10 single point, 19 runs (spin-polarised): from 19 s (52 atoms, 16 k-points) to 2.2 min (52 atoms, 96 k-points) on 16 vCPUs (AMD EPYC), summing to 16 min.", "r²SCAN+rVV10 relaxation, 2 runs (52 atoms, spin-polarised, 10 steps): 39 s (16 k-points) and 94 s (36 k-points) on 16 vCPUs (AMD EPYC).", "r²SCAN+rVV10 single point with band energies, 2 runs (52 atoms, 96 k-points, spin-polarised): 83 s (bands at 25 k-points) and 1.9 min (bands at 51 k-points) on 16 vCPUs (AMD EPYC).", "Together these used 5.8 vCPU-hours."]}}